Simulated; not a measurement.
{"formula": "C9H3Co2FO6", "space_group": "C2/c", "property": "effective masses", "method": {"name": "r²SCAN+rVV10 without spin–orbit coupling or phonons, as the bare bands' conductivity masses, averaged over each edge's carriers at 300 K", "program": "The DFT code and BoltzTraP2 26.3.1", "known_error": "We have no test on magnets or on bands as narrow as its electrons' and holes', whose masses depend strongly on the functional, and whose real carriers often hop as small polarons."}, "notes": ["A carrier's mass is the harmonic mean over directions.", "The distance to the next band is the least at one k-point, among the states within 0.1 eV of the edge.", "The moments are held in their order, which a real crystal may have lost at 300 K. Another order, even of nearly the same energy, can halve or double a heavy mass.", "Values are capped at 50 mₑ. A heavier mass is only rough, and the interpolation's noise can make it far too light.", "Coordinates of k are in the reciprocal axes of the conventional cell.", "The remaining notes are on the crystal's structure and ground state.", "Without a U, the gap in r²SCAN+rVV10 of a compound with moments on an open d shell can be several times too narrow.", "r²SCAN+rVV10 can choose the wrong magnetic order, or give one to a crystal that really has none."], "caution": "Some of these results are doubtful; see the notes after them.", "structure": {"cell": {"a": 10.492, "b": 18.817, "c": 5.024, "beta": 114.93}, "sites": [["Co", "8f", 0.1499, 0.0529, 0.1216], ["H", "4e", 0, 0.5384, 0.25], ["H", "8f", 0.1587, 0.2641, 0.1926], ["C", "4e", 0, 0.596, 0.25], ["C", "4e", 0, 0.7432, 0.25], ["C", "4e", 0, 0.8225, 0.25], ["C", "8f", 0.09, 0.2935, 1], ["C", "8f", 0.0937, 0.3673, 0.9946], ["C", "8f", 0.1968, 0.4098, 0.2409], ["O", "8f", 0.0717, 0.1471, 0.9903], ["O", "8f", 0.222, 0.3958, 0.4999], ["O", "8f", 0.2463, 0.0386, 0.8391], ["F", "4e", 0, 0.0109, 0.25]], "relaxed_in": "r²SCAN+rVV10", "starting_structure": "a measured one from the Crystallography Open Database"}, "values": {"electron_mass_mₑ": "over 50", "electron_masses_by_direction_mₑ": {"along b": 49, "at 2° from c": "over 50", "at 2° from the normal to the bc plane": "over 50"}, "electron_density_of_states_mass_mₑ": 24, "effective_density_of_conduction_states_at_300_K_per_cm3": 3e+21, "conduction_bottom_at": "near k = (0.28, 1, −0.4)", "distance_to_the_next_conduction_band_of_its_spin_eV": 0.0, "hole_mass_mₑ": 24, "hole_masses_by_direction_mₑ": {"along c": 8.2, "normal to the bc plane": "over 50", "along b": "over 50"}, "hole_density_of_states_mass_mₑ": 20, "effective_density_of_valence_states_at_300_K_per_cm3": 2.2e+21, "valence_top_at": "zone-boundary point k = (0.5, 0.5, 0)", "distance_to_the_next_valence_band_of_its_spin_eV": 0.0}, "ground_state": {"method": "r²SCAN+rVV10", "program": "dft", "energy_above_hull_meV_per_atom": 171, "magnetic_order": "antiferromagnetic"}, "notes_on_the_results": {"notes": ["The conduction band comes within 0.02 eV of its bottom at the zone-boundary point k = (0, 1, 0) too.", "Electrons, whose edge lies at a point near k = (0.28, 1, −0.4): 49.3 mₑ along b, 52 at 2° from c and 120 at 2° from the normal to the bc plane, with a harmonic mean of 63. Their band comes within 0.02 eV of that edge at the zone-boundary point k = (0, 1, 0), where the gap counts as direct. Their density-of-states mass, with all bands and valleys, is 24.0 mₑ. At the edge's own wavevector, the next band of its spin lies 0.05 eV higher. Among the states within 0.1 eV of the edge, that vertical distance falls to zero.", "The valence band comes within 0.02 eV of its top at the zone-boundary point k = (0, 1, 0) too.", "Holes, whose edge lies at the zone-boundary point k = (0.5, 0.5, 0): 8.18 mₑ along c, over 940 normal to the bc plane and over 940 along b, with a harmonic mean of 24.1. Their band comes within 0.02 eV of that edge at the zone-boundary point k = (0, 1, 0), where the gap counts as direct. Their density-of-states mass, with all bands and valleys, is 19.8 mₑ. At the edge's own wavevector, the next band of its spin lies 0.08 eV lower. Among the states within 0.1 eV of the edge, that vertical distance falls to zero.", "HSE06 puts the conduction bottom at Γ, so the electrons' masses may differ from these.", "HSE06 puts the valence top near k = (0.49, 0, −0.33), so the holes' masses may differ from these.", "The gap of these bands, 1.76 eV, is well under HSE06's, 4.26, but HSE06 can overstate the gaps of such compounds, so either may be the nearer.", "The interpolation failed our checks on a uniform k-mesh of 128 points, so these masses are from one of 396, with any finer points near the band edges.", "A check of the slopes at some points suggests that the interpolation makes the holes about 9% too heavy."]}, "run_times": {"this_property": ["r²SCAN+rVV10 single point with band energies, 12 runs (42 atoms, 96 k-points, spin-polarised): from 71 s (bands at 2 k-points) to 10 min (bands at 320 k-points) on 16 vCPUs, summing to 51 min.", "BoltzTraP2, band interpolation and Boltzmann transport, 2 runs (42 atoms, 12 bands): 5 s (200 irreducible k-points) and 13 s (819 irreducible k-points) on 4 vCPUs (Intel Xeon).", "Together these used 14 vCPU-hours."]}}